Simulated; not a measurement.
{"formula": "ZnP2", "space_group": "Pna2_1", "property": "surface energy and band edges", "of": {"face": "(0 1 0)", "terminations": ["P, with P at 0.71 Å beneath it as cut", "Zn, with P at 0.74 Å beneath it as cut"]}, "method": {"name": "r²SCAN on a slab, with HSE06 for the band edges that are marked so", "program": "dft", "known_error": "We haven't tested such a face's values against measurement."}, "notes": ["The surface stress is rough: in our test on one face of a metal, it went from 0.8 to 1.9 N/m with the mesh and the thickness.", "The cut breaks 8.7 Zn–P (2.35 to 2.40 Å) and 4.3 P–P (2.18 to 2.22 Å) bonds per nm², for the two new faces together.", "The slab's two sides differ, so its energy and stress are their means, and any pair of numbers is in the order of the terminations.", "The slab is bare and stoichiometric. A learned potential (PET-OMat) chose its cut and starting positions, from which r²SCAN relaxed it, with its middle held. A reconstruction may have been missed.", "The remaining notes are on the crystal's structure and ground state.", "The gap in r²SCAN is typically 20 to 30% too narrow, by our tests."], "caution": "Some of these results are doubtful; see the notes after them.", "values": {"mean_surface_energy_J_per_m2": 1.0, "ionisation_energy_eV": null, "electron_affinity_eV": null, "mean_tensile_surface_stress_averaged_over_directions_N_per_m": 0.8, "outer_atoms_move_out_from_slab_middle_A": [{"P": -0.19}, {"Zn": -0.71}]}, "structure": {"cell": {"a": 9.228, "b": 5.108, "c": 5.005}, "sites": [["Zn", "4a", 0.1481, 0.0969, 0], ["P", "4a", 0.0034, 0.7414, 0.156], ["P", "4a", 0.132, 0.4306, 0.3354]], "relaxed_in": "r²SCAN", "starting_structure": "a calculated one from the Alexandria database", "slab": {"atoms": 48, "thickness_A": 20.4, "surface_cell": {"a": 5.01, "b": 9.23, "gamma": 90.0}}}, "ground_state": {"method": "r²SCAN", "program": "dft", "energy_above_hull_meV_per_atom": 0, "magnetic_order": "none"}, "notes_on_the_results": {"notes": ["Once relaxed, the slab seems to have an electric field inside, which tilts its levels from one face to the other. So its levels are unreliable, and aren't given as values.", "Relaxing forms new P–P bonds of 2.19 Å in place of severed ones.", "The slab has no gap, because its faces have states of their own or charge passes between them. Moments or a larger reconstruction could open a gap and lower the energy."]}, "run_times": {"this_property": ["The learned potential PET-OMat, first guess at the structure, which DFT may not use (12 atoms): 9 s on 4 vCPUs (AMD EPYC).", "The learned potential PET-OMat, screening and relaxations of candidate slabs, 3 runs (at most 128 atoms): from 68 s (1 face) to 5.2 min (13 faces) on 16 vCPUs (AMD EPYC), summing to 7.5 min.", "r²SCAN relaxation in a fixed cell, 7 runs (cell with vacuum): from 16 s (24 atoms, 16 k-points, 5 steps) to 95 s (48 atoms, 32 k-points, 5 steps) on 16 vCPUs (AMD EPYC), summing to 4.6 min.", "r²SCAN single point, 7 runs: from 8 s (12 atoms, 60 k-points) to 54 s (36 atoms, 8 k-points, cell with vacuum) on 4 vCPUs (AMD EPYC), summing to 2.6 min.", "r²SCAN single point, 8 runs: from 18 s (36 atoms, 16 k-points, cell with vacuum) to 1.9 min (48 atoms, 66 k-points, cell with vacuum) on 16 vCPUs (AMD EPYC), summing to 6.4 min.", "r²SCAN single point with band energies, 2 runs (cell with vacuum): 54 s (60 atoms, 8 k-points, bands at 18 k-points) and 55 s (36 atoms, 16 k-points, bands at 38 k-points) on 16 vCPUs (AMD EPYC).", "r²SCAN single point with band energies, 2 runs (12 atoms, bands at 1 k-point): 7 s (32 k-points) and 9 s (75 k-points) on 4 vCPUs (AMD EPYC).", "HSE06 single point with band energies (12 atoms, 75 k-points, bands at 7 k-points): 23 s on 16 vCPUs (AMD EPYC).", "HSE06 single point, 3 runs (cell with vacuum): from 25 s (24 atoms, 9 k-points) to 1.7 min (36 atoms, 12 k-points) on 16 vCPUs (AMD EPYC), summing to 3.1 min.", "Together these used 6.5 vCPU-hours.", "These runs were for 3 cuts of its faces together."]}}